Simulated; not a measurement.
{"material": "amorphous Al₇₀P₃₀ oxide", "nominal_atomic_percent": {"Al": 25.0, "O": 64.29, "P": 10.71}, "how_its_cells_were_made": "The learned potential PET-MAD-S 1.6 cooled 6 melts of about 101 atoms (starting temperature 3600 to 4400 K) at 80 to 96 K/ps, with its pressure corrected to DFT's, to 45% of their starting temperature, and then to 300 K in a few ps. VASP, in r²SCAN+rVV10 without spin, then relaxed each glass's atoms and volume at 0 K. Springs kept the hot anions from pairing. So fast a quench leaves more disorder than a real glass has, and the composition may really crystallise or unmix.", "cell": "Number 4 of 6. One cell's values scatter about the glass's.", "atoms_in_the_cell": {"Al": 26, "O": 64, "P": 10}, "structure": {"method": "A learned potential's quench, last relaxed in r²SCAN+rVV10 by our DFT code.", "cubic_cell_side_angstrom": 10.446, "positions_angstrom": {"Al": [[7.82, 4.02, 7.44], [9.64, 9.25, 7.66], [9.95, 7.77, 4.75], [8.73, 6.81, 8.75], [5.65, 0.65, 0.8], [1.54, 7.18, 8.37], [1.28, 9.89, 4.4], [3.94, 3.19, 0.36], [5.81, 1.59, 8.44], [5.78, 7.97, 5.07], [8.51, 10.15, 4.68], [6.48, 5.5, 0.26], [4.72, 2.18, 3.63], [5.81, 6.33, 7.94], [7.94, 5.92, 5.73], [7.61, 2.86, 4.57], [6.83, 3.14, 1.45], [10.34, 1.99, 5.74], [0.7, 2.35, 0.07], [2.66, 7.23, 3.63], [5.95, 0.38, 5.74], [9.76, 3.59, 2.96], [4.3, 9.64, 3.15], [2.55, 0.38, 1.44], [5.13, 3.52, 6.32], [9.29, 8.57, 1.85]], "O": [[6.05, 4.4, 7.6], [2.69, 8.17, 7.39], [3.26, 4.28, 1.66], [4.22, 10.37, 1.5], [8.01, 4.37, 0.42], [7.49, 1.51, 0.84], [3.54, 4.13, 6.79], [6.84, 9.38, 5.11], [6.37, 6.77, 6.27], [2.37, 10.28, 3.1], [5.91, 8.91, 2.47], [5.25, 1.8, 6.81], [5.4, 2.13, 2.01], [8.59, 5.63, 7.45], [4.87, 0.54, 4.24], [1.61, 1.79, 9.06], [6.62, 6.96, 3.77], [8.17, 0.66, 3.05], [3.2, 3.01, 3.81], [7.88, 7.6, 1.61], [3.11, 0.22, 7.86], [4.96, 1.7, 9.94], [9.32, 8.87, 5.99], [2.43, 9.97, 5.67], [9.28, 6.24, 4.76], [4.13, 8.1, 4.19], [7.56, 1.26, 5.39], [10.33, 0.46, 4.84], [1.23, 8.04, 4.37], [1.4, 1.74, 6.63], [7.65, 4.19, 5.7], [8.85, 0.43, 7.65], [9.44, 2.79, 7.28], [9.51, 6.22, 10.21], [7.48, 2.43, 8.5], [9.3, 8.89, 3.54], [4.15, 6.01, 8.38], [0.11, 4.01, 10.43], [2.66, 5.49, 3.75], [1.8, 5.48, 7.96], [0.74, 10.12, 7.98], [2.0, 7.3, 10.05], [0.33, 7.81, 1.42], [10.29, 7.66, 8.2], [7.01, 6.25, 9.27], [9.67, 5.15, 2.04], [9.62, 1.73, 9.64], [8.07, 8.61, 8.68], [7.83, 3.4, 2.87], [9.57, 2.98, 4.57], [6.44, 9.71, 10.35], [1.09, 3.73, 2.9], [4.72, 9.36, 6.41], [3.25, 3.87, 9.3], [5.74, 6.53, 1.47], [5.71, 3.18, 4.66], [2.29, 2.01, 0.92], [9.24, 10.12, 1.0], [5.59, 8.12, 8.55], [6.41, 10.42, 8.03], [5.61, 4.02, 0.44], [1.75, 9.61, 0.47], [2.74, 7.76, 1.93], [9.88, 2.01, 1.7]], "P": [[1.65, 0.89, 7.88], [6.58, 9.17, 8.93], [3.25, 9.44, 6.81], [3.19, 4.84, 8.12], [6.52, 7.52, 2.34], [2.54, 4.14, 2.99], [1.71, 8.12, 0.84], [8.91, 1.76, 8.33], [9.49, 4.95, 0.56], [8.72, 0.94, 1.68]]}}, "density": {"method": "The volume that VASP's r²SCAN+rVV10 gave after the learned potential's quench.", "known_error": "It was 4% from the measured density (root mean square) in 45 oxide glasses and dense films.", "g_per_cm3": 2.96}, "thermal_conductivity": {"method": "Calculated by the harmonic theory of Allen and Feldman, in r²SCAN+rVV10 without spin, by our plane-wave PAW DFT code. That relaxed the cell's atoms again at its volume, to 0.003 eV/Å, and found its force constants by perturbation theory, at 500 eV and Γ. They were interpolated to 4×4×4 wavevectors, with the long-ranged forces of the Born charges. A mode's diffusivity sums its couplings to the others by the heat flux, and we gave that sum's delta function a Gaussian's standard deviation of 1.6 meV, which is four spacings of the lower half of the modes. The modes have Bose–Einstein statistics, and the structure is frozen at every temperature. Anharmonicity, the long free paths of sound waves, any electrons' heat and a film's interfaces are left out.", "known_error": "It usually reads low, and it failed its check on films. For about 55 bulk oxide glasses at room temperature, it gave a median 0.8 of the measured value, and 0.65 to 1.1 for eight in ten. About a quarter of those were measured as diffusivities, which we multiplied by our own heat capacities. For 19 oxide and nitride films the median was 0.8 too, but that range was 0.5 to 1.6, and it predicted the changes between one laboratory's films no better than assuming none. In–Zn and In–Ga–Zn oxides read 0.45 to 0.75, and no oxide of Hf or Zr could be checked. Other temperatures are nearly unchecked, and the cold values can be much lower still, as Si₃N₄'s was at 100 K.", "at_300_k_w_per_m_k": 1.04, "along_x_y_and_z_at_300_k_w_per_m_k": [1.06, 1.06, 0.994], "by_temperature_w_per_m_k": {"100 K": 0.439, "150 K": 0.661, "200 K": 0.828, "250 K": 0.95, "300 K": 1.04, "400 K": 1.16, "500 K": 1.23, "600 K": 1.27}}, "dielectric_response": {"method": "Perturbation theory in r²SCAN+rVV10 by our DFT code, on a shifted 2×2×2 mesh, with the ions' part from the harmonic modes at Γ. One soft mode can dominate that part in a cell.", "known_error": "These weren't themselves checked against measurements. In 356 oxide cells both constants were a median 2% above those of a method in VASP, whose static constant erred by about 25% against measured oxides. That one was 1.6 to 1.8 times too high for five of nine films with much La or Zr, and only 0.4 to 0.6 of the four highest measured constants, those of Nb₂O₅, SrTa₂O₆, LaLuO₃ and a bismuth borate.", "electronic_dielectric_constant": 2.6, "static_dielectric_constant": 6.74, "mean_born_charges_e": {"Al": 2.83, "O": -1.7, "P": 3.5}}, "run_times": ["r²SCAN+rVV10 relaxation, perturbation theory with a field and Allen–Feldman sums in our DFT code (100 atoms): 379 s on 16 vCPUs (AMD EPYC)."]}